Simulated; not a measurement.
{"property": "binding energies and charge levels of a defect pair", "host": "θ-Al₂O₃", "formula": "Al2O3", "space_group": "C2/m", "defect": "Si on a site of Al next to an interstitial H", "symbol": "Si_Al–H_i", "method": "The defects' values and the gaps are calculated by DFT, and not measured. The main ones are the hybrid HSE06's, with PBE0's and r²SCAN's beside them where those were obtained. The program is the DFT code, a plane-wave PAW code, at 420 eV, with one mean-value k-point in each supercell. In every functional the cell is held at r²SCAN's lattice, and the host's sites and the distances between them are r²SCAN's. At each charge r²SCAN relaxed many starts in the small cell (sites, bonds made or broken, spins and random moves), and the best of those in the main cell. HSE06 then relaxed the best few at the charges that might be stable, with further starts where a carrier might settle on one atom. PBE0, whose gap is wider, relaxed HSE06's lowest states again. Charged cells have Kumagai and Oba's correction (Phys. Rev. B 89, 195205), by our own code, with the static permittivity. Band edges are the perfect crystal's in the same functional, a hybrid's from a coarse mesh plus r²SCAN's change to a fine one, and they aren't shifted to the measured gap. As a check of the size, r²SCAN's lowest structures were relaxed again in the large cell. There is no spin–orbit coupling, dispersion term or vibrational energy. Each run's spin is collinear and fixed. Open shells with no net spin were tried only on dangling bonds in a covalent crystal, or where some moments had turned over by themselves. Holes on separate anions were mostly tried only with parallel spins, so their net spin is undecided.", "known_error": "Against 60 measured levels of pairs, most of them in Si and none a deep one in an oxide, this method's HSE06 missed by 0.09 eV on average and by at most 0.42, so close levels or spins may be in the wrong order, and 14 of the 60 came out metastable or at or beyond a band's edge. Against 18 measured binding energies HSE06 missed by 0.21 eV on average and by at most 0.74, nearly always binding too strongly. Other functionals' values weren't checked against measurements. Levels in wide-gap oxides and nitrides are probably less sure, since they move with the share of exact exchange. The large cell moved about 95% of r²SCAN's levels and bindings by 0.09 eV or less, though it tends to move a layered host's further. Searching 61 defects again, with three times the random moves, found a lower state in HSE06 for 5 of them, by 0.2 to 0.5 eV, and at 7 of 183 stable charges.", "definitions": "The two parts are nearest neighbours of their kinds of site, and an interstitial lies beside its partner or on an atom beside it. A binding energy is the separate parts' energy less the pair's, so it's positive where they attract. At a fixed charge the parts share it in the cheapest way that their counted states allow, which may leave a hole (h⁺) or an electron (e⁻) to the crystal. At a given Fermi level each has its own stable charge, and electrons come and go at that level. A neutral defect is the lowest of its neutral state and its charged ones with their carriers given to the crystal, at the band's edge or self-trapped. Each charge has the lowest sites, shape and spin that were found for it, so a level may join states on unlike sites. Levels are thermodynamic. Stable charges, structures and unlabelled values are HSE06's. A level at or just beyond an edge is of a localised state, and may lie inside the real gap, above all where HSE06's is too narrow. Another functional's values are for the same charges, from its own valence band, and may lie outside its own gap. They're left out where no such state was obtained in it, or its lowest isn't counted. A state isn't counted if a carrier has over 30% of its weight spread on the far half of the atoms, so shallow, hydrogen-like levels are missing, and such a donor or acceptor shows as charged across the gap. Nor is one in which the host breaks down at an extreme charge, by joining its anions with more holes than the parts bring or by further atoms leaving their sites, though most that have a milder charge's shape do count, as do most pairs with v_O at +2. Such states weren't searched in full. A state's energy is its cell's less the perfect cell's, with its electrons exchanged at the valence band's top and no reservoir for its atoms. Its nearest atoms are in Å from its middle. An atom's moment is the spin in its share of the cell, which can be a neighbour's dangling bond's. A small v is a vacancy.", "notes_with_values_in_HSE06_unless_they_name_another_method": [], "band_gap_eV": {"HSE06": 6.57, "PBE0": 7.32, "r2SCAN": 5.55}, "binding_energies": {"at_fixed_charge": [{"reaction": "Si_Al(+1) + H_i(+1) → Si_Al–H_i(+2)", "binding_eV": {"HSE06": -0.44, "PBE0": -0.44, "r2SCAN": -0.44, "r2SCAN_in_the_large_cell": -0.42}}, {"reaction": "Si_Al(+1) + H_i(-1) → Si_Al–H_i(0)", "binding_eV": {"HSE06": 1.04, "PBE0": 1.04, "r2SCAN": 1.06, "r2SCAN_in_the_large_cell": 1.04}}], "by_fermi_level_in_HSE06": [{"fermi_level": "the valence band's top", "reaction": "Si_Al(+1) + H_i(+1) → Si_Al–H_i(+2)", "binding_eV": {"HSE06": -0.44}}, {"fermi_level": "mid-gap", "reaction": "Si_Al(+1) + H_i(+1) → Si_Al–H_i(+2)", "binding_eV": {"HSE06": -0.44}}, {"fermi_level": "the conduction band's bottom", "reaction": "Si_Al(-1) + H_i(-1) → Si_Al–H_i(0) + 2 e⁻", "binding_eV": {"HSE06": 0.27}}], "between_neutral_defects_in_HSE06": {"binding_eV": {"HSE06": 4.01}, "with_their_carriers_in_the_crystal": []}}, "stable_charges_in_HSE06": [2, 0], "charge_transition_levels": [{"transition": "(+2/0)", "above_valence_band_eV": {"HSE06": 3.6, "PBE0": 4.0, "r2SCAN": 2.72, "r2SCAN_in_the_large_cell": 2.72}, "below_conduction_band_in_HSE06_eV": 2.97}], "levels_of_metastable_charges_between": [{"transition": "(+2/+1)", "above_valence_band_eV": {"HSE06": 4.94, "r2SCAN": 3.94}, "below_conduction_band_in_HSE06_eV": 1.63}, {"transition": "(+1/0)", "above_valence_band_eV": {"HSE06": 2.27, "r2SCAN": 1.49}, "below_conduction_band_in_HSE06_eV": 4.3}], "levels_at_or_just_beyond_an_edge_in_HSE06": [{"transition": "(0/-2)", "above_valence_band_eV": {"HSE06": 6.72, "PBE0": 7.12, "r2SCAN": 5.92, "r2SCAN_in_the_large_cell": 5.89}, "below_conduction_band_in_HSE06_eV": -0.16, "below_conduction_band_in_PBE0_eV": 0.2}], "parts_alone": {"Si_Al": {"stable_charges_in_HSE06": [1, -1], "charge_transition_levels": [{"transition": "(+1/-1)", "above_valence_band_eV": {"HSE06": 6.18, "PBE0": 6.58, "r2SCAN": 5.37, "r2SCAN_in_the_large_cell": 5.36}, "below_conduction_band_in_HSE06_eV": 0.38}], "levels_of_metastable_charges_between": [{"transition": "(+1/0)", "above_valence_band_eV": {"HSE06": 6.24, "PBE0": 6.64, "r2SCAN": 5.34, "r2SCAN_in_the_large_cell": 5.34}, "below_conduction_band_in_HSE06_eV": 0.33}, {"transition": "(0/-1)", "above_valence_band_eV": {"HSE06": 6.13, "PBE0": 6.52, "r2SCAN": 5.4, "r2SCAN_in_the_large_cell": 5.38}, "below_conduction_band_in_HSE06_eV": 0.44}]}, "H_i": {"stable_charges_in_HSE06": [1, -1], "charge_transition_levels": [{"transition": "(+1/-1)", "above_valence_band_eV": {"HSE06": 4.34, "PBE0": 4.74, "r2SCAN": 3.46, "r2SCAN_in_the_large_cell": 3.46}, "below_conduction_band_in_HSE06_eV": 2.23}], "levels_of_metastable_charges_between": [{"transition": "(+1/0)", "above_valence_band_eV": {"HSE06": 5.41, "r2SCAN": 4.41}, "below_conduction_band_in_HSE06_eV": 1.15}, {"transition": "(0/-1)", "above_valence_band_eV": {"HSE06": 3.27, "r2SCAN": 2.51}, "below_conduction_band_in_HSE06_eV": 3.3}]}}, "states": [{"method": "HSE06", "charge": 2, "stable_for_fermi_levels_eV": [0.0, 3.6], "net_spin_μB": 0, "structure": "One Si lies on a 4-fold site of Al, with 4 O at 1.63 to 1.67 Å. One H lies between the sites, with 1 O at 0.97 Å. Those two atoms are 2.57 Å apart.", "energy_eV": {"HSE06": -118.734}, "of_which_Kumagai_Oba_correction_eV": 0.825, "nearest_atoms": ["Si 0.93 -0.80 0.40", "H -0.93 0.80 -0.40", "O -1.88 0.68 -0.24", "O 1.77 -2.16 0.67", "O 0.49 -0.77 -1.18", "O 1.79 0.57 0.68", "O -0.33 -0.75 1.48", "O 0.47 2.06 -1.26", "Al -2.44 0.66 -2.01", "Al 0.94 2.13 0.43", "O -0.40 2.09 1.62", "Al -2.26 2.21 1.10", "Al -2.26 -0.86 1.07"], "next_state_found": {"method": "HSE06", "higher_by_eV": {"HSE06": 0.24}, "net_spin_μB": 0, "structure": "One H lies between the sites, with 1 O at 1.01 Å. One Si lies on a 4-fold site of Al, with 4 O at 1.62 to 1.67 Å. Those two atoms are 2.44 Å apart."}}, {"method": "HSE06", "charge": 1, "stable_for_fermi_levels_eV": null, "net_spin_μB": 1, "structure": "One Si lies on a 4-fold site of Al, with 4 O at 1.65 to 1.70 Å and 1 H at 1.92 Å. One H lies between the sites, with 1 O at 1.41 Å. Those two atoms are 1.92 Å apart. Its largest moments, in μB, are 0.47 on H and 0.20 on O.", "energy_eV": {"HSE06": -113.795}, "of_which_Kumagai_Oba_correction_eV": 0.22}, {"method": "HSE06", "charge": 0, "stable_for_fermi_levels_eV": [3.6, 6.57], "net_spin_μB": 0, "structure": "One Si lies on a 4-fold site of Al, with 1 H at 1.51 Å and 4 O at 1.68 to 1.74 Å. One H lies between the sites, with 1 Si at 1.51 Å, 1 Al at 1.69 Å and 1 O at 2.02 Å. Those two atoms are 1.51 Å apart.", "energy_eV": {"HSE06": -111.526}, "of_which_Kumagai_Oba_correction_eV": 0, "nearest_atoms": ["Si 0.45 -0.59 0.13", "H -0.45 0.59 -0.13", "O 1.60 0.58 0.49", "O 0.22 -0.85 -1.53", "Al 0.48 1.98 0.15", "O 1.36 -2.04 0.42", "O -0.71 -0.86 1.40", "O -2.45 0.66 -0.34", "O 0.18 2.14 -1.59", "O -0.78 2.14 1.47"]}, {"method": "HSE06", "charge": -1, "stable_for_fermi_levels_eV": null, "net_spin_μB": 1, "structure": "One H lies between the sites, with 1 Si at 1.53 Å, 1 Al at 1.75 Å and 1 O at 2.01 Å. One Si lies on a 4-fold site of Al, with 1 H at 1.53 Å and 4 O at 1.74 to 1.89 Å. Those two atoms are 1.53 Å apart. Its largest moments, in μB, are 0.38 on Si and 0.10 on O.", "energy_eV": {"HSE06": -104.457}, "of_which_Kumagai_Oba_correction_eV": 0.171}, {"method": "HSE06", "charge": -2, "stable_for_fermi_levels_eV": null, "net_spin_μB": 0, "structure": "One Si lies 0.37 Å from a 4-fold site of Al, with 4 O at 1.71 to 2.12 Å and 1 Al at 2.38 Å. One H lies between the sites, with 2 Al at 1.64 to 1.65 Å. Those two atoms are 2.66 Å apart.", "energy_eV": {"HSE06": -98.078}, "of_which_Kumagai_Oba_correction_eV": 0.718}, {"method": "HSE06", "charge": -4, "stable_for_fermi_levels_eV": null, "net_spin_μB": 0, "structure": "One Si lies between the sites, with 1 H at 1.44 Å, 2 O at 1.95 Å and 3 Al at 2.31 to 2.40 Å. One H lies on a 6-fold site of Al, with 1 Si at 1.44 Å and 5 O at 2.14 to 2.42 Å. Those two atoms are 1.44 Å apart. Of the host's other atoms, these have drawn together: O–Al from 3.28 to 2.12 Å.", "energy_eV": {"HSE06": -84.123}, "of_which_Kumagai_Oba_correction_eV": 2.886}], "search": {"charges_tried": [-4, -3, -2, -1, 0, 1, 2], "r2SCAN_relaxations_in_the_small_cell": 446, "r2SCAN_relaxations_in_the_main_cell": 43, "HSE06_relaxations": 13}, "host_crystal": {"lattice": "relaxed in r²SCAN", "primitive_cell_Å": ["0.0000 2.9092 0.0000", "-1.3529 0.0000 5.4543", "5.9033 -1.4546 -0.0127"], "atoms_Å": ["Al 0.6674 0.0000 1.6106", "Al 3.8830 1.4546 3.8310", "Al 3.7904 0.0000 0.9883", "Al 0.7599 1.4546 4.4533", "O 1.0732 0.0000 3.3170", "O 3.4771 1.4546 2.1246", "O 1.9574 0.0000 0.3608", "O 2.5929 1.4546 5.0808", "O 4.8216 0.0000 4.1177", "O -0.2713 1.4546 1.3239"], "static_permittivity_in_r2SCAN_xx_yy_zz": [8.1, 8.5, 8.4], "supercells": {"small": {"atoms": 100, "nearest_image_Å": 10.2}, "main": {"atoms": 190, "nearest_image_Å": 12.9, "matrix": [[4, -1, 0], [1, -1, -2], [3, 2, 1]], "k_point": [0.188, 0.353, 0.25]}, "large": {"atoms": 380, "nearest_image_Å": 16.2}}}, "run_times": ["search of many r²SCAN relaxations, four at a time, in the small cell, 11 runs (100 to 101 atoms): 814 to 1,556 s each on 16 vCPUs (AMD EPYC).", "r²SCAN relaxation, in the main cell, 44 runs: 33 to 214 s each on 8 vCPUs (AMD EPYC, Intel Xeon).", "HSE06 band edges, in the primitive cell (10 atoms): 11 s on 32 vCPUs (AMD EPYC).", "r²SCAN band edges, in the primitive cell, 2 runs (10 atoms): 6 to 38 s each on 32 vCPUs (AMD EPYC).", "HSE06 relaxation, in the main cell, 14 runs: 5 to 14 s each on one H100.", "r²SCAN relaxation, in the large cell, 4 runs: 4 to 7 s each on one H100.", "PBE0 relaxation, in the main cell, 4 runs: 5 s each on one H100.", "PBE0 band edges, in the primitive cell (10 atoms): 12 s on 32 vCPUs (AMD EPYC)."]}